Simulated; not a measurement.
{"series": "Ions by the loss of CF3 from In(CF3)ₙ, in the gas", "what_changes": "the number of CF3 ligands, n", "about": "These values are gathered from the members' own records, and the series may have further members that aren't given here. A pair of members is compared in the methods that have both. The methods disagree on it if two put it in opposite orders, each by more than any stated margin, and it's otherwise too close to tell if one is within that margin. Signs are counted likewise. A percentage is null where the mean size is within the margin. Agreement between methods doesn't show that they're right.", "quantities": [{"quantity": "the threshold at 0 K of dissociative attachment, with the electron on what is lost, in eV", "methods_and_checks": ["A threshold is the least energy that an electron has to bring for the parts at rest, with no barrier or resonance calculated, and a negative one means that the step gives out energy. Single points in PySCF, in a triple-zeta basis with diffuse functions (quadruple zeta for CCSD(T)), on ωB97X-D3(BJ) structures, with a shared spin–orbit shift and, unless the value is vertical, zero-point energy. A member may never have been made. Each ion has the lowest form that any start reached. Other isomers weren't searched for, and may lie lower. Thresholds of attachment aren't checked against measurements."], "members": [{"member": "e⁻ + In(CF3) → In + CF3⁻", "ωB97M-V": 0.67, "PBE0-D3(BJ)": 0.8, "r²SCAN-D4": 0.75, "B2GP-PLYP-D3(BJ)": 0.77, "CCSD(T)": 0.7}, {"member": "e⁻ + In(CF3)2 → In(CF3) + CF3⁻", "ωB97M-V": -0.91, "PBE0-D3(BJ)": -0.66, "r²SCAN-D4": -0.59, "B2GP-PLYP-D3(BJ)": -0.92}, {"member": "e⁻ + In(CF3)3 → In(CF3)2 + CF3⁻", "ωB97M-V": 0.7, "PBE0-D3(BJ)": 0.78, "r²SCAN-D4": 0.67, "B2GP-PLYP-D3(BJ)": 0.72}], "agreement": {"margin": 0.05, "all methods": {"on_each_member's_sign": {"agree": 3, "disagree": 0}, "on_each_pair's_order": {"agree": 2, "disagree": 0, "too_close_to_tell": 1}}, "PBE0-D3(BJ) against ωB97M-V": {"on_each_member's_sign": {"agree": 3, "disagree": 0}, "on_each_pair's_order": {"agree": 2, "disagree": 0, "too_close_to_tell": 1}, "mean_difference": 0.153, "mean_absolute_difference_as_percent_of_the_mean_size": 20.2, "mean_absolute_difference_in_changes_between_members_as_percent_of_their_mean_size": 10.6}, "r²SCAN-D4 against ωB97M-V": {"on_each_member's_sign": {"agree": 3, "disagree": 0}, "on_each_pair's_order": {"agree": 2, "disagree": 0, "too_close_to_tell": 1}, "mean_difference": 0.123, "mean_absolute_difference_as_percent_of_the_mean_size": 18.9, "mean_absolute_difference_in_changes_between_members_as_percent_of_their_mean_size": 21.7}, "B2GP-PLYP-D3(BJ) against ωB97M-V": {"on_each_member's_sign": {"agree": 3, "disagree": 0}, "on_each_pair's_order": {"agree": 2, "disagree": 0, "too_close_to_tell": 1}, "mean_difference": 0.0367, "mean_absolute_difference_as_percent_of_the_mean_size": 5.7, "mean_absolute_difference_in_changes_between_members_as_percent_of_their_mean_size": 6.8}}}, {"quantity": "the threshold at 0 K of dissociative ionisation, in eV", "methods_and_checks": ["A threshold is the least energy that an electron has to bring for the parts at rest, with no barrier or resonance calculated, and a negative one means that the step gives out energy. Single points in PySCF, in a triple-zeta basis with diffuse functions (quadruple zeta for CCSD(T)), on ωB97X-D3(BJ) structures, with a shared spin–orbit shift and, unless the value is vertical, zero-point energy. A member may never have been made. Each ion has the lowest form that any start reached. Other isomers weren't searched for, and may lie lower. The check that follows covers only the members that are marked as within it. On 16 measured thresholds of dissociative ionisation (of halomethanes, three hydrides and three carbonyls), ωB97M-V is off by a mean of 0.25 eV (2.1%), which passes the limit of 3% that was set beforehand, as do its trends."], "members": [{"member": "e⁻ + In(CF3) → In⁺ + CF3 + 2 e⁻", "ωB97M-V": 8.27, "PBE0-D3(BJ)": 8.12, "r²SCAN-D4": 8.16, "B2GP-PLYP-D3(BJ)": 8.16, "CCSD(T)": 8.22}, {"member": "e⁻ + In(CF3)2 → In(CF3)⁺ + CF3 + 2 e⁻", "ωB97M-V": 9.03, "PBE0-D3(BJ)": 8.74, "r²SCAN-D4": 8.81, "B2GP-PLYP-D3(BJ)": 8.76}, {"member": "e⁻ + In(CF3)3 → In(CF3)2⁺ + CF3 + 2 e⁻", "ωB97M-V": 10.18, "PBE0-D3(BJ)": 9.81, "r²SCAN-D4": 9.74, "B2GP-PLYP-D3(BJ)": 10.0}], "agreement": {"margin": 0.05, "all methods": {"on_each_member's_sign": {"agree": 3, "disagree": 0}, "on_each_pair's_order": {"agree": 3, "disagree": 0}}, "PBE0-D3(BJ) against ωB97M-V": {"on_each_member's_sign": {"agree": 3, "disagree": 0}, "on_each_pair's_order": {"agree": 3, "disagree": 0}, "mean_difference": -0.27, "mean_absolute_difference_as_percent_of_the_mean_size": 2.9, "mean_absolute_difference_in_changes_between_members_as_percent_of_their_mean_size": 11.5}, "r²SCAN-D4 against ωB97M-V": {"on_each_member's_sign": {"agree": 3, "disagree": 0}, "on_each_pair's_order": {"agree": 3, "disagree": 0}, "mean_difference": -0.257, "mean_absolute_difference_as_percent_of_the_mean_size": 2.8, "mean_absolute_difference_in_changes_between_members_as_percent_of_their_mean_size": 17.3}, "B2GP-PLYP-D3(BJ) against ωB97M-V": {"on_each_member's_sign": {"agree": 3, "disagree": 0}, "on_each_pair's_order": {"agree": 3, "disagree": 0}, "mean_difference": -0.187, "mean_absolute_difference_as_percent_of_the_mean_size": 2.0, "mean_absolute_difference_in_changes_between_members_as_percent_of_their_mean_size": 8.4}}}, {"quantity": "the threshold at 0 K of dissociative attachment, with the electron on what remains, in eV", "methods_and_checks": ["A threshold is the least energy that an electron has to bring for the parts at rest, with no barrier or resonance calculated, and a negative one means that the step gives out energy. Single points in PySCF, in a triple-zeta basis with diffuse functions (quadruple zeta for CCSD(T)), on ωB97X-D3(BJ) structures, with a shared spin–orbit shift and, unless the value is vertical, zero-point energy. A member may never have been made. Each ion has the lowest form that any start reached. Other isomers weren't searched for, and may lie lower. Thresholds of attachment aren't checked against measurements."], "members": [{"member": "e⁻ + In(CF3) → In⁻ + CF3", "note": "One determinant may give only part of the spin–orbit lowering of the free In⁻, so thresholds that produce it may be too high.", "ωB97M-V": 2.27, "PBE0-D3(BJ)": 1.92, "r²SCAN-D4": 1.8, "B2GP-PLYP-D3(BJ)": 2.2, "CCSD(T)": 2.17}, {"member": "e⁻ + In(CF3)2 → In(CF3)⁻ + CF3", "ωB97M-V": 0.16, "PBE0-D3(BJ)": 0.03, "r²SCAN-D4": 0.0, "B2GP-PLYP-D3(BJ)": 0.0}, {"member": "e⁻ + In(CF3)3 → In(CF3)2⁻ + CF3", "ωB97M-V": -0.42, "PBE0-D3(BJ)": -0.49, "r²SCAN-D4": -0.59, "B2GP-PLYP-D3(BJ)": -0.59}], "agreement": {"margin": 0.05, "all methods": {"on_each_member's_sign": {"agree": 2, "disagree": 0, "too_close_to_tell": 1}, "on_each_pair's_order": {"agree": 3, "disagree": 0}}, "PBE0-D3(BJ) against ωB97M-V": {"on_each_member's_sign": {"agree": 2, "disagree": 0, "too_close_to_tell": 1}, "on_each_pair's_order": {"agree": 3, "disagree": 0}, "mean_difference": -0.183, "mean_absolute_difference_as_percent_of_the_mean_size": 19.3, "mean_absolute_difference_in_changes_between_members_as_percent_of_their_mean_size": 10.4}, "r²SCAN-D4 against ωB97M-V": {"on_each_member's_sign": {"agree": 2, "disagree": 0, "too_close_to_tell": 1}, "on_each_pair's_order": {"agree": 3, "disagree": 0}, "mean_difference": -0.267, "mean_absolute_difference_as_percent_of_the_mean_size": 28.1, "mean_absolute_difference_in_changes_between_members_as_percent_of_their_mean_size": 11.5}, "B2GP-PLYP-D3(BJ) against ωB97M-V": {"on_each_member's_sign": {"agree": 2, "disagree": 0, "too_close_to_tell": 1}, "on_each_pair's_order": {"agree": 3, "disagree": 0}, "mean_difference": -0.133, "mean_absolute_difference_as_percent_of_the_mean_size": 14.0, "mean_absolute_difference_in_changes_between_members_as_percent_of_their_mean_size": 3.7}}}]}